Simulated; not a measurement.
{"formula": "BaZn2Si2O7", "space_group": "Cmcm", "property": "relaxed structure and formation energy", "method": {"name": "r²SCAN", "program": "dft", "known_error": "On oxides and halides in our tests, it missed measured formation enthalpies by 0.07 eV per atom and volumes by 1% on average. Its competing phases and elements may have used any of our builds. Put on one zero, their energies agreed within 0.13 meV per atom in nine of ten, but about one magnetic run in fifty ended in another state."}, "notes": ["A learned potential took the relaxation's first steps, and DFT finished it. No distortion of lower symmetry was looked for, except any that an order of spins or orbitals brings, so the crystal may be unstable against one.", "The hull is built from a list of measured and predicted phases of these elements, in the same method. Most of those were relaxed by a learned potential and then loosely by DFT, which in a few left the potential's cell as it was.", "A label such as O1 counts that element's sites, in the structure's order.", "The formation energy is relative to bcc Ba, hcp Zn, diamond Si and O₂ molecules.", "The relaxed crystal is itself among the listed phases, one from the Materials Project.", "The gap in r²SCAN is typically 20 to 30% too narrow, by our tests."], "values": {"formation_energy_eV_per_atom": -2.682, "energy_above_hull_meV_per_atom": 0, "cohesive_energy_eV_per_atom": 5.53, "band_gap_eV": 4.02, "gap_is_direct": false, "least_direct_gap_eV": 4.16, "density_g_per_cm3": 4.31, "volume_Å3_per_atom": 14.02, "magnetic_order": "none", "dimensions_of_bonding": 3, "is_polar": false, "nearest_neighbours_Å": {"Si–O": 1.61, "Zn–O": 1.94, "Ba–O": 2.66}, "neighbours": {"Ba": "7 O (4 at 2.66, 1 at 2.76 and 2 at 3.26 Å) [2 more O at 3.43 Å]", "Zn": "4 O (2 at 1.94 and 2 at 1.98 Å) [ZnO₄ tetrahedron, angles 103 to 115°]", "Si": "4 O (2 at 1.61, 1 at 1.64 and 1 at 1.68 Å) [SiO₄ tetrahedron, angles 102 to 116°]", "O1": "2 Si at 1.68 Å (133° apart) and 1 Ba at 2.76 Å", "O2": "1 Si at 1.64 Å, 2 Zn at 1.98 Å and 1 Ba at 3.26 Å", "O3": "1 Si at 1.61 Å, 1 Zn at 1.94 Å (Si–O–Zn 126°) and 1 Ba at 2.66 Å"}, "shortest_distances_of_other_pairs_Å": {"Zn–Si": 3.06, "Si–Si": 3.08, "Zn–Zn": 3.31, "Ba–Si": 3.66, "Ba–Zn": 3.96}, "lowest_mixture_of_other_formulas": [{"formula": "Ba2ZnSi2O7", "space_group": "C2/c", "share_of_atoms": 0.429, "formation_energy_eV_per_atom": -2.999, "structure_is_from": "the Materials Project"}, {"formula": "Zn2SiO4", "space_group": "R-3", "share_of_atoms": 0.417, "formation_energy_eV_per_atom": -2.263, "structure_is_from": "the Materials Project"}, {"formula": "BaZnSi3O8", "space_group": "P-1", "share_of_atoms": 0.155, "formation_energy_eV_per_atom": -2.914, "structure_is_by_analogy": true}], "energy_above_that_mixture_meV_per_atom": -3}, "measured": ["Measured on BaZn2Si2O7 (Cmc21): volume 13.93 Å³/atom (diffraction)."], "structure": {"cell": {"a": 12.962, "b": 7.843, "c": 6.621}, "sites": [["Ba", "4c", 0, 0.2331, 0.25], ["Zn", "8e", 0.2747, 0, 0], ["Si", "8g", 0.1188, 0.796, 0.25], ["O", "4c", 0, 0.8807, 0.25], ["O", "8g", 0.1928, 0.9662, 0.25], ["O", "16h", 0.1318, 0.3104, 0.5444]], "relaxed_in": "r²SCAN", "before_relaxation": {"source": "a calculated one from the Materials Project", "space_group": "Cmcm", "cell": {"a": 13.085, "b": 7.998, "c": 6.712}, "sites": [["Ba", "4c", 0, 0.2288, 0.25], ["Zn", "8e", 0.2758, 0, 0], ["Si", "8g", 0.1187, 0.7945, 0.25], ["O", "4c", 0, 0.8805, 0.25], ["O", "8g", 0.1932, 0.9632, 0.25], ["O", "16h", 0.1309, 0.3105, 0.5445]]}}, "notes_on_the_results": {"notes": ["Through its 7 O, Ba shares edges with 2 Si, and corners with 8 Zn and 4 Si. Through its 4 O, Zn shares corners with 4 Ba, 2 Zn (Zn–O–Zn 113°) and 4 Si. Through its 4 O, Si shares an edge with 1 Ba, and corners with 2 Ba, 4 Zn and 1 Si (Si–O–Si 133°).", "No other structure of this formula was found to lie lower.", "No moments survive from a start with parallel spins.", "The band gap is indirect, from the zone-boundary point k = (1, 0, 0) to Γ. The least direct gap lies at Γ. Here k is in the reciprocal axes of the conventional cell."]}, "run_times": {"relaxation_and_ground_state": ["The learned potential PET-MAD, first guess at the structure, which DFT may not use (24 atoms): 16 s on 4 vCPUs (AMD EPYC).", "r²SCAN single point (24 atoms, 36 k-points, spin-polarised): 23 s on 4 vCPUs (AMD EPYC).", "r²SCAN single point (24 atoms, 120 k-points): 9 s on 16 vCPUs (AMD EPYC).", "r²SCAN relaxation (24 atoms, 36 k-points, 5 steps): 9 s on 16 vCPUs (AMD EPYC).", "r²SCAN single point with band energies (24 atoms, 36 k-points, bands at 52 k-points): 11 s on 16 vCPUs (AMD EPYC).", "r²SCAN single point with band energies (24 atoms, 36 k-points, bands at 8 k-points): 15 s on 4 vCPUs (AMD EPYC).", "Together these used 11 vCPU-minutes."]}}